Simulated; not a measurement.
{"formula": "Sr3Pd3Ga8", "space_group": "C2/m", "property": "electric field gradients and quadrupole couplings", "method": {"name": "r²SCAN", "program": "our DFT code", "known_error": "In our tests on 74 crystals, 83 quadrupole couplings of various elements lay typically 10% from the measured ones, and within 25% four times in five, though small ones can be far off."}, "notes": ["The gradients are for atoms at rest. Vzz is the tensor's principal value of largest size. A coupling is the size of eQVzz/h, for the isotope's tabulated quadrupole moment Q (Stone, IAEA, INDC(NDS)-0833, 2021). A site's number counts its element's sites in the structure's order."], "caution": "Some of these results are doubtful; see the notes after them.", "values": {"sites": {"Sr1": {"Vzz_1e21_V_per_m2": 3.63, "asymmetry": 0.88, "isotope": "87Sr", "quadrupole_coupling_size_MHz": 26.8, "highest_NQR_line_MHz": 4.17}, "Sr2": {"Vzz_1e21_V_per_m2": -1.86, "asymmetry": 0.42, "isotope": "87Sr", "quadrupole_coupling_size_MHz": 13.7, "highest_NQR_line_MHz": 2.26}, "Pd1": {"Vzz_1e21_V_per_m2": 2.55, "asymmetry": 0.82, "isotope": "105Pd", "quadrupole_coupling_size_MHz": 40.7, "highest_NQR_line_MHz": 11.1}, "Pd2": {"Vzz_1e21_V_per_m2": -6.66, "asymmetry": 0.17, "isotope": "105Pd", "quadrupole_coupling_size_MHz": 106, "highest_NQR_line_MHz": 31.7}, "Ga1": {"Vzz_1e21_V_per_m2": -6.03, "asymmetry": 0.44, "Vzz_axis": "at 29° to its shortest bond (to Pd)", "isotope": "69Ga", "quadrupole_coupling_size_MHz": 25.0, "highest_NQR_line_MHz": 12.9}, "Ga2": {"Vzz_1e21_V_per_m2": 7.2, "asymmetry": 0.19, "Vzz_axis": "at 75° to its shortest bond (to Pd)", "isotope": "69Ga", "quadrupole_coupling_size_MHz": 29.8, "highest_NQR_line_MHz": 15.0}, "Ga3": {"Vzz_1e21_V_per_m2": 5.12, "asymmetry": 0.33, "Vzz_axis": "towards a neighbouring Ga", "isotope": "69Ga", "quadrupole_coupling_size_MHz": 21.2, "highest_NQR_line_MHz": 10.8}, "Ga4": {"Vzz_1e21_V_per_m2": -3.72, "asymmetry": 0.49, "Vzz_axis": "towards a neighbouring Pd", "isotope": "69Ga", "quadrupole_coupling_size_MHz": 15.4, "highest_NQR_line_MHz": 8.0}}}, "structure": {"cell": {"a": 16.056, "b": 4.476, "c": 9.231, "beta": 123.2}, "sites": [["Sr", "2a", 0, 0, 0], ["Sr", "4i", 0.2923, 0, 0.3045], ["Pd", "2c", 0, 0, 0.5], ["Pd", "4i", 0.3373, 0, 0.9972], ["Ga", "4i", 0.1357, 0, 0.421], ["Ga", "4i", 0.1413, 0, 0.8483], ["Ga", "4i", 0.3454, 0, 0.7182], ["Ga", "4i", 0.4946, 0, 0.3157]], "relaxed_in": "r²SCAN", "starting_structure": "a calculated one from the Alexandria database"}, "ground_state": {"method": "r²SCAN", "program": "our DFT code", "energy_above_hull_meV_per_atom": 92, "magnetic_order": "none"}, "notes_on_the_results": {"notes": ["By Löwdin's projections, Ga1's p orbital along the axis of Vzz holds 0.78 electrons, and the two across it 0.62 each on average; Ga2's p orbital along the axis of Vzz holds 0.58 electrons, and the two across it 0.73 each on average; Ga3's p orbital along the axis of Vzz holds 0.65 electrons, and the two across it 0.75 each on average. These counts move charge from anions to cations, so they compare only between sites with like neighbours, and to about 0.03 electron. In our tests an imbalance of under 0.2 electron followed the gradient poorly.", "The gradient at Pd1 and Pd2 is what is left of large parts that cancel. In our repeats of gradients over 0.3 × 10²¹ V/m² that passed our other checks, our DFT code's and VASP's sizes differed by over a quarter at 3 of 36 sites of Pd and 12 of 55 of Pt.", "At Sr1, Sr2, Pd1 and Pd2, a coarser mesh of k-points may change the gradient by up to a quarter, or by 0.04 × 10²¹ V/m² where it is small.", "Where the asymmetry is near 1, Vzz's sign and axis say little."]}, "run_times": {"this_property": ["Our DFT code, r²SCAN single point with electric field gradients, 2 runs (14 atoms): 24 s (324 k-points) and 45 s (675 k-points) on 16 vCPUs (Intel Xeon).", "Our DFT code, r²SCAN single point (14 atoms, 324 k-points): 46 s on 16 vCPUs (Intel Xeon).", "Together these used 31 vCPU-minutes."]}}